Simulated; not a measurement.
{"formula": "Ag3SbS3", "space_group": "R3c", "property": "spontaneous polarisation and its reversal", "method": {"name": "r²SCAN, with a search for a non-polar structure from which the Berry phase could be followed, at 0 K", "program": "The DFT code, with our own scripts for that search", "known_error": "The error of these figures isn't known, since our tests against measurement counted no such run."}, "notes": ["Of six far references that were found, DFT was given only the one that a learned potential, PET-OMat, chose after relaxing each itself. No value here is the potential's.", "References were sought only in the crystal's primitive cell. An antipolar order that needs a larger cell wasn't tried, and could lie far lower, even below the crystal.", "The search can miss a real ferroelectric, as in our tests it did NaNO₂, which reverses by turning its groups.", "The values leave out spin–orbit coupling.", "The remaining notes are on the crystal's structure and ground state.", "A real form can lie above another if it is made at high pressure or temperature. DFT can also misrank two forms, as r²SCAN puts rutile above anatase, and hcp Co above bcc.", "r²SCAN puts Cu's and Ag's filled d levels too high, so such a compound's gap is typically 0.6 to 1.1 eV too narrow, and can close."], "caution": "Some of these results are doubtful; see the notes after them.", "structure": {"cell": {"a": 10.931, "c": 9.261}, "sites": [["Ag", "18b", 0.0415, 0.4139, 0], ["Sb", "6a", 0, 0, 0.1333], ["S", "18b", 0.2135, 0.441, 0.6656]], "relaxed_in": "r²SCAN", "starting_structure": "a measured one from the Crystallography Open Database"}, "values": {"spontaneous_polarisation_μC_per_cm2": null, "switching_barrier_upper_bound_meV_per_atom": null, "polar_well_depth_upper_bound_meV_per_atom": null, "ideal_switching_field_upper_bound_MV_per_cm": null}, "ground_state": {"method": "r²SCAN", "program": "dft", "energy_above_hull_meV_per_atom": 9, "magnetic_order": "none"}, "notes_on_the_results": {"notes": ["This run failed a check, so its figures are only in these notes, as calculated, and aren't given as values. The non-polar structure that was found is so distant that, without a firm path to it, it says little of the polar well.", "No polarisation or barrier is given. The reference is a non-polar structure halfway to the reversed crystal, but it has no gap, or one under 0.15 eV, in r²SCAN (whose gaps are usually too narrow). Each atom is taken straight to a nearby place of its kind in the reversed copy, so routes on which a group turns far, and most on which layers slide, aren't tried.", "Relaxed with its symmetry held, the reference has space group C2/c, and came out 243 meV per atom above the crystal.", "With its own axes and origin, it has a = 8.154 Å, b = 14.255 Å, c = 5.437 Å and beta = 108.06°, with Ag at 4e (0, 0.6063, 0.25), Ag at 8f (0.1609, 0.1131, 0.6658), Sb at 4e (0, 0.2381, 0.25), S at 4c (0.25, 0.25, 0), S at 4e (0, 0.0353, 0.25) and S at 4e (0, 0.4162, 0.25).", "The search found only far references, which take a large shear, or a shift of over 1.2 Å for some atom or 0.56 Å as a root mean square. A real crystal may well not switch by so long a route.", "The remaining notes are on the crystal's structure and ground state.", "Its cell's c ends 6% longer than in the measured structure from which it began, which is beyond the usual error.", "The crystal lies 9 meV per atom above another structure of this formula, a measured one (COD 9009268) in space group P2_1/c."]}, "run_times": {"this_property": ["The learned potential PET-OMat, screening of polarisation-switching paths (14 atoms, 6 paths): 23 s on 4 vCPUs (Intel Xeon).", "r²SCAN relaxation, 2 runs (14 atoms): 14 s (36 k-points, 12 steps) and 16 s (175 k-points, 3 steps) on 16 vCPUs (AMD EPYC).", "r²SCAN single point (14 atoms, 324 k-points): 20 s on 16 vCPUs (AMD EPYC).", "Together these used 15 vCPU-minutes."]}}